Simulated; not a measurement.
{"formula": "Fe3Ni", "space_group": "P4/mmm", "property": "plasma frequency and Fermi velocity", "method": {"name": "r²SCAN", "program": "The DFT code and BoltzTraP2 26.3.1", "known_error": "In our tests on 28 metals, its plasma frequencies missed the measured ones by 13% in the median and were mostly too high, most of all in the magnets Fe and FeSn, at 1.7 and 2.6 times the measured."}, "notes": ["BoltzTraP2 interpolated the bands from 936 irreducible k-points. The sums over the Fermi surface are at 300 K, without spin–orbit coupling. The plasma frequency is Drude's, unscreened. All electrons are taken to have one mean free path λ, which isn't calculated. Correlations that make electrons heavier are left out.", "These are the figures of the magnetic order that is given, and can change much with that order.", "The remaining notes are on the crystal's structure and ground state.", "r²SCAN puts the magnetic metals Cr, Fe and Co too low in energy beside many of their compounds, so one that has been made can seem unstable, most of all where that element is among its competing phases.", "r²SCAN can give a metal moments that are too large, or that the real one lacks, and can choose the wrong order."], "structure": {"cell": {"a": 3.989, "c": 2.911}, "sites": [["Fe", "1a", 0, 0, 0], ["Fe", "2e", 0, 0.5, 0.5], ["Ni", "1c", 0.5, 0.5, 0]], "relaxed_in": "r²SCAN", "starting_structure": "a guess, made by putting other elements into another crystal's structure, and relaxing or resizing it with learned potentials"}, "values": {"plasma_frequency_eV": 6.54, "rms_fermi_velocity_1e5_m_per_s": 5.71, "resistivity_times_mean_free_path_1e-16_ohm_m2": 9.48, "lowest_plasma_frequency_eV": 6.42, "highest_plasma_frequency_eV": 6.78, "resistivity_times_mean_free_path_along_best_axis_1e-16_ohm_m2": 7.66, "resistivity_times_mean_free_path_along_worst_axis_1e-16_ohm_m2": 10.8, "spin_polarisation_of_current_percent": 82}, "ground_state": {"method": "r²SCAN", "program": "dft", "energy_above_hull_meV_per_atom": 25, "magnetic_order": "ferromagnetic"}, "notes_on_the_results": {"notes": ["The plasma frequency is 6.42 eV in the ab plane and 6.78 along c, with a root mean square of 6.54.", "The resistivity times λ is 10.8 × 10⁻¹⁶ Ω m² in the ab plane and 7.66 along c, with a harmonic mean of 9.48.", "The mean plasma frequency is 6.24 eV for the majority spin and 1.98 eV for the minority spin, which add in squares. In these sums the two spins have 0.14 and 0.44 states per eV and atom, with root-mean-square velocities of 11.2 and 1.98 × 10⁵ m/s. With one relaxation time, the current's spin polarisation is 82%, in favour of the majority spin."]}, "run_times": {"this_property": ["r²SCAN single point with band energies (4 atoms, 4,536 k-points, bands at 150 k-points, spin-polarised): 32 s on 4 vCPUs (AMD EPYC).", "r²SCAN single point with band energies, 5 runs (4 atoms, 4,536 k-points, spin-polarised): from 11 s (bands at 320 k-points) to 17 s (bands at 468 k-points) on 16 vCPUs, summing to 69 s.", "BoltzTraP2, band interpolation and Boltzmann transport, 3 runs (4 atoms, 10 bands): from 16 s (384 irreducible k-points) to 26 s (936 irreducible k-points) on 4 vCPUs (AMD EPYC), summing to 61 s.", "Together these used 25 vCPU-minutes."]}}